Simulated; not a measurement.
{"formula": "PbSnS2", "space_group": "Pmc2_1", "property": "orbital make-up of the electronic states", "method": {"name": "r²SCAN+rVV10, with Löwdin's projections of the states", "program": "our DFT code", "known_error": "In our tests on 61 crystals, our DFT code and VASP agreed within 0.05 eV on a centre and 1 point on a share nine times in ten, but another choice of orbitals often changes a share by 10 to 60% of itself, and typically moves a centre by 0.1 eV, or by 0.3 for an early metal's d and 0.7 for a metal's p."}, "notes": ["Our DFT code projects the states on free atoms' orbitals, made orthogonal by Löwdin's method, and our own script averages over energy, so counts and shares are approximate.", "A shell's centre is the mean energy of the middle 80% of its filled states, over all its element's atoms, and its marks are the means around their 10% and 90% points. Its count includes its share of the bonds, so a formally empty shell has one too.", "Energies are from the valence-band top, and states are counted down to −17 eV. A shell may have gaps between its marks, so its centre is a mean and needn't be a level. Weight in a distant band can pull a mark far out, and the centre too.", "The shares of the highest filled and the lowest empty state are means over any states that are degenerate with them. Those within 0.3 eV can differ, since a flatter band nearby can outweigh that state.", "The rest of the states lies in shells that aren't named, such as most elements' outer s, or in no orbital, as between the atoms.", "These states are calculated without spin–orbit coupling, which would split Pb 6p and Sn 5p.", "The remaining notes are on the crystal's structure and ground state.", "Without spin–orbit coupling, the gap in r²SCAN+rVV10 of a compound of Pb, Bi or Po can be far wider than the real one, as it is in PbTe and Bi₂Te₃.", "With spin–orbit coupling a gap in r²SCAN+rVV10 is usually too narrow, so it needn't be nearer the real one than the gap without."], "caution": "The crystal's structure or ground state is in some doubt; see the notes after the results.", "values": {"filled_shells": {"Pb 6s": {"electrons_per_atom": 1.9, "centre_eV": -7.46, "lower_mark_eV": -9.9, "upper_mark_eV": -1.9}, "Pb 6p": {"electrons_per_atom": 1.6, "centre_eV": null, "lower_mark_eV": null, "upper_mark_eV": -1.7}, "Sn 5s": {"electrons_per_atom": 1.7, "centre_eV": -5.73, "lower_mark_eV": -10.3, "upper_mark_eV": -0.8}, "Sn 5p": {"electrons_per_atom": 1.8, "centre_eV": null, "lower_mark_eV": null, "upper_mark_eV": -1.0}, "S 3p": {"electrons_per_atom": 4.6, "centre_eV": -2.9, "lower_mark_eV": -6.1, "upper_mark_eV": -1.1}}, "shares_within_0.3_eV_of_the_valence_band_top_percent": {"S 3p": 54, "Sn 5s": 27, "Sn 5p": 10, "Pb 6p": 3, "Pb 6s": 3, "the rest": 3}, "shares_within_0.3_eV_of_the_conduction_band_bottom_percent": {"Pb 6p": 39, "Sn 5p": 26, "S 3p": 12, "Sn 5s": 4, "Pb 6s": 2, "the rest": 17}, "shares_of_the_highest_filled_state_percent": {"S 3p": 52, "Sn 5s": 34, "Sn 5p": 6, "Pb 6p": 3, "Pb 6s": 2, "the rest": 3}, "shares_of_the_lowest_empty_state_percent": {"Pb 6p": 41, "Sn 5p": 27, "S 3p": 8, "Sn 5s": 1, "Pb 6s": 1, "the rest": 22}}, "structure": {"cell": {"a": 4.054, "b": 4.346, "c": 11.448}, "sites": [["Pb", "2a", 0, 0.1352, 0], ["Sn", "2b", 0.5, 0.3781, 0.2399], ["S", "2a", 0, 0.2323, 0.7568], ["S", "2b", 0.5, 0.2966, 0.461]], "relaxed_in": "r²SCAN+rVV10", "starting_structure": "a calculated one from the Materials Project"}, "ground_state": {"method": "r²SCAN+rVV10", "program": "our DFT code", "energy_above_hull_meV_per_atom": 0, "magnetic_order": "none"}, "notes_on_the_results": {"notes": ["Part of Pb 6p lies far down, among the s bands, which pull its lower mark down to −12.8 eV, and can pull its centre too, which comes out at −4.42 eV, so neither is given as a value.", "Part of Sn 5p lies far down, among the s bands, which pull its lower mark down to −12.9 eV, and can pull its centre too, which comes out at −4.33 eV, so neither is given as a value.", "The remaining notes are on the crystal's structure and ground state.", "Learned potentials relaxed some other structures of this formula and put them higher, and DFT didn't calculate them, so one may still be lower."]}, "run_times": {"this_property": ["Our DFT code, r²SCAN+rVV10 single point with density of states (8 atoms, 108 k-points, 910-point k-mesh for the density of states): 17 s on 16 vCPUs (AMD EPYC)."]}}